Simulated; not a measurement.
{"formula": "CeEuO2Br2", "space_group": "P4mm", "property": "Bader charges", "method": {"name": "r²SCAN+rVV10, with Bader's analysis of the density", "program": "our DFT code", "known_error": "In our tests on over 100 crystals, our DFT code's and VASP's mean charges of an element differed by 0.01 e in the median, and by about 0.3 e at most, in perchlorates, where our DFT code's match a calculation with all the electrons."}, "notes": ["A Bader charge is not an oxidation state: in a salt it's usually smaller, and in an alloy it also counts how the atoms share the space.", "Our own script averages the atoms' charges, and gives any maximum of the density on a bond between two like atoms of a non-metal or metalloid to those atoms.", "The remaining notes are on the crystal's structure and ground state.", "r²SCAN leaves the 4f electron of trivalent Ce at the Fermi level, which can make an insulator a metal. A partly filled 4f shell has several states in r²SCAN, and a calculation can end in one that is up to 0.1 eV per atom above the lowest. r²SCAN can make the volume of a compound of divalent Eu 5% too small. It also binds trivalent Eu too weakly, by about 0.6 eV for each Eu atom beyond its usual error, in our test against measurement.", "r²SCAN+rVV10 can give a metal moments that are too large, or that the real one lacks, and can choose the wrong order."], "caution": "Some of these results are doubtful; see the notes after them.", "structure": {"cell": {"a": 3.999, "c": 7.637}, "sites": [["Ce", "1a", 0, 0, 0], ["Eu", "1b", 0.5, 0.5, 0.3096], ["O", "2c", 0.5, 0, 0.1377], ["Br", "1a", 0, 0, 0.494], ["Br", "1b", 0.5, 0.5, 0.7885]], "relaxed_in": "r²SCAN+rVV10", "starting_structure": "a calculated one, made by putting other elements into a structure from the Materials Project or the Crystallography Open Database and relaxing it with the learned potential PET-OMat"}, "values": {"mean_charges_e": null}, "ground_state": {"method": "r²SCAN+rVV10", "program": "our DFT code", "energy_above_hull_meV_per_atom": 0, "magnetic_order": "antiferromagnetic"}, "notes_on_the_results": {"notes": ["A run for this analysis departs from the ground state's: a moment differs by 12.68 μB. So one of the two isn't converged, or they are in different states. For that reason its figures, which follow, don't count as the crystal's values.", "Bader charges, in e, as each element's mean: Ce +2.21, Eu +1.84, O −1.29 and Br −0.74.", "The atoms' regions have mean volumes, in Å³, of: Ce 17.8, Eu 16.9, O 12.3 and Br 31.5.", "The remaining notes are on the crystal's structure and ground state.", "The crystal's strongest bonds, judged by their lengths, formed layers before its relaxation, and now form a three-dimensional network.", "Its Eu has a moment of about 6 μB, which marks it as trivalent, or nearly so. The real trivalent ion has no moment in its ground state, since its orbital moment, which is left out here, cancels its spin. r²SCAN+rVV10 also puts its one empty majority-spin 4f level at or just above the Fermi level, which closes any real gap or makes it far too narrow.", "r²SCAN puts europium's filled 4f states too high, which often closes a gap. In that functional the crystal's electrons nearly fill whole bands, so the real one may well be a semiconductor."]}, "run_times": {"this_property": ["Our DFT code, r²SCAN+rVV10 single point with Bader charges (12 atoms, 400 k-points, spin-polarised): 22 min on 16 vCPUs (Intel Xeon)."]}}